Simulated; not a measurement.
{"material": "amorphous SnTiO₄ on 4H-SiC", "family": "amorphous insulators on GaN and silicon carbide", "design": {"channel": "4H-SiC", "host": "Ti", "guest": "Sn", "share": 0.5, "nitrogen": 0}, "what": "one periodic stack of amorphous SnTiO₄ and 4H-SiC(0001), with two interfaces", "formula": "Sn17Ti17C120H24O80Si120", "method": "Quenched from the melt with the learned potential PET-MAD, and partly relaxed in r²SCAN with the channel's inner planes held. The barriers use this stack's line-up, HSE06 edges for the channel, and dielectric-dependent PBE0 edges for the vibrating glass. The channel is two mirrored halves, whose backs are capped with hydrogen and face each other across a gap.", "check_against_measurements": {"summary": "Barriers for holes were compared with 18 photoemission values from three groups, mostly of simple oxides on GaN. A change of insulator within one group's values was 0.63 eV off, against 1.03 eV for predicting no change, but among the metal oxides alone it was hardly better than predicting no change. Barriers for electrons failed the same check (1.6 eV off, no better than no change), and oxynitrides, the interface's own dipole and the other properties are unchecked.", "properties": {"barrier for holes": {"bar": "missed, with an error in a change of 0.63 eV, where 0.5 was allowed and predicting no change gives 1.03", "least_change_taken_as_resolved": "0.65 eV"}}, "failed": {"barrier for electrons": "an error in a change of 1.63 eV, against a bar of 0.50 and 1.60 for predicting no change"}}, "known_limit": "Against 12 measured cases on GaN and SiC, ten of this method's conduction edges were within about 0.8 eV, as often high as low. MgO's was about 3 eV too low, and that of an oxide of Al and Ti 1.5 eV too high. So a change in the barrier for electrons between insulators was no better than predicting none.", "caveats": ["By our own rule, a cell is partly crystallised if its cations' strongest Bragg peak is over half a perfect crystal's. Glassy ones have 0.15 to 0.4 of it, and some lie between.", "The hybrid's gaps of these glasses can miss those of real films by about 2 eV either way. Silica's is 9.9 eV against a measured 8.9 (Afanas'ev and Stesmans, 2000), and MgO's barriers on GaN are 2.3 eV for holes and 0.1 for electrons, against a measured 1.2 and 2.8 (Supardan and colleagues, 2019)."], "quench_ps": 14.4, "partly_crystallised": false, "strongest_bragg_peak_of_the_cations": 0.298, "barriers_ev": {"electrons": -1.107, "holes": 2.451}, "r2scan_gap_at_one_k_point_ev": 0.068, "largest_force_left_ev_angstrom": 0.249, "structure_from_learned_potential": {"lattice_angstrom": [[9.228, 5.328, 0.0], [-9.228, 5.328, 0.0], [0.0, 0.0, 45.51]], "sites_fractional": [["Si", 0.9982, 0.5043, 0.6042], ["Si", 0.1682, 0.8377, 0.6019], ["Si", 0.0005, 0.0013, 0.6018], ["Si", 0.1668, 0.3364, 0.6029], ["Si", 0.3336, 0.6693, 0.602], ["Si", 0.3345, 0.1691, 0.6023], ["Si", 0.4987, 0.5026, 0.6022], ["Si", 0.6663, 0.8325, 0.6018], ["Si", 0.4995, 0.0013, 0.6026], ["Si", 0.6633, 0.3319, 0.6032], ["Si", 0.8341, 0.6684, 0.6029], ["Si", 0.8323, 0.1684, 0.603], ["C", 0.1664, 0.6691, 0.5887], ["C", 0.334, 0.0025, 0.5877], ["C", 0.1666, 0.1688, 0.5885], ["C", 0.3317, 0.5021, 0.588], ["C", 0.5011, 0.8349, 0.5881], ["C", 0.4991, 0.3354, 0.5883], ["C", 0.668, 0.6677, 0.5879], ["C", 0.8333, 0.0011, 0.5886], ["C", 0.6662, 0.1671, 0.5883], ["C", 0.831, 0.5002, 0.5891], ["C", 0.0004, 0.8347, 0.5878], ["C", 0.9995, 0.3367, 0.5894], ["Si", 0.1664, 0.6668, 0.5473], ["Si", 0.3335, 0.0004, 0.5469], ["Si", 0.1667, 0.1671, 0.5472], ["Si", 0.3328, 0.5003, 0.547], ["Si", 0.5002, 0.8336, 0.547], ["Si", 0.4999, 0.3336, 0.5472], ["Si", 0.667, 0.6666, 0.547], ["Si", 0.8332, 0.0001, 0.5472], ["Si", 0.6665, 0.1667, 0.5473], ["Si", 0.8327, 0.4999, 0.5476], ["Si", 1.0, 0.8334, 0.5469], ["Si", 0.9998, 0.3343, 0.5477], ["C", 0.1667, 0.5, 0.5331], ["C", 0.3333, 0.8333, 0.5331], ["C", 0.1667, 1.0, 0.5331], ["C", 0.3333, 0.3333, 0.5331], ["C", 0.5, 0.6667, 0.5331], ["C", 0.5, 0.1667, 0.5331], ["C", 0.6667, 0.5, 0.5331], ["C", 0.8333, 0.8333, 0.5331], ["C", 0.6667, 1.0, 0.5331], ["C", 0.8333, 0.3333, 0.5331], ["C", 0.0, 0.6667, 0.5331], ["C", 0.0, 0.1667, 0.5331], ["Si", 0.1667, 0.5, 0.4915], ["Si", 0.3333, 0.8333, 0.4915], ["Si", 0.1667, 1.0, 0.4915], ["Si", 0.3333, 0.3333, 0.4915], ["Si", 0.5, 0.6667, 0.4915], ["Si", 0.5, 0.1667, 0.4915], ["Si", 0.6667, 0.5, 0.4915], ["Si", 0.8333, 0.8333, 0.4915], ["Si", 0.6667, 1.0, 0.4915], ["Si", 0.8333, 0.3333, 0.4915], ["Si", 0.0, 0.6667, 0.4915], ["Si", 0.0, 0.1667, 0.4915], ["C", 0.1667, 0.6667, 0.4777], ["C", 0.3333, 0.0, 0.4777], ["C", 0.1667, 0.1667, 0.4777], ["C", 0.3333, 0.5, 0.4777], ["C", 0.5, 0.8333, 0.4777], ["C", 0.5, 0.3333, 0.4777], ["C", 0.6667, 0.6667, 0.4777], ["C", 0.8333, 0.0, 0.4777], ["C", 0.6667, 0.1667, 0.4777], ["C", 0.8333, 0.5, 0.4777], ["C", 0.0, 0.8333, 0.4777], ["C", 0.0, 0.3333, 0.4777], ["Si", 0.1667, 0.6667, 0.4362], ["Si", 0.3333, 0.0, 0.4362], ["Si", 0.1667, 0.1667, 0.4362], ["Si", 0.3333, 0.5, 0.4362], ["Si", 0.5, 0.8333, 0.4362], ["Si", 0.5, 0.3333, 0.4362], ["Si", 0.6667, 0.6667, 0.4362], ["Si", 0.8333, 0.0, 0.4362], ["Si", 0.6667, 0.1667, 0.4362], ["Si", 0.8333, 0.5, 0.4362], ["Si", 0.0, 0.8333, 0.4362], ["Si", 0.0, 0.3333, 0.4362], ["C", 1.0, 0.5, 0.4225], ["C", 0.1667, 0.8333, 0.4225], ["C", 0.0, 0.0, 0.4225], ["C", 0.1667, 0.3333, 0.4225], ["C", 0.3333, 0.6667, 0.4225], ["C", 0.3333, 0.1667, 0.4225], ["C", 0.5, 0.5, 0.4225], ["C", 0.6667, 0.8333, 0.4225], ["C", 0.5, 1.0, 0.4225], ["C", 0.6667, 0.3333, 0.4225], ["C", 0.8333, 0.6667, 0.4225], ["C", 0.8333, 0.1667, 0.4225], ["Si", 1.0, 0.5, 0.3809], ["Si", 0.1667, 0.8333, 0.3809], ["Si", 0.0, 0.0, 0.3809], ["Si", 0.1667, 0.3333, 0.3809], ["Si", 0.3333, 0.6667, 0.3809], ["Si", 0.3333, 0.1667, 0.3809], ["Si", 0.5, 0.5, 0.3809], ["Si", 0.6667, 0.8333, 0.3809], ["Si", 0.5, 1.0, 0.3809], ["Si", 0.6667, 0.3333, 0.3809], ["Si", 0.8333, 0.6667, 0.3809], ["Si", 0.8333, 0.1667, 0.3809], ["C", 0.1667, 0.6667, 0.367], ["C", 0.3333, 0.0, 0.367], ["C", 0.1667, 0.1667, 0.367], ["C", 0.3333, 0.5, 0.367], ["C", 0.5, 0.8333, 0.367], ["C", 0.5, 0.3333, 0.367], ["C", 0.6667, 0.6667, 0.367], ["C", 0.8333, 0.0, 0.367], ["C", 0.6667, 0.1667, 0.367], ["C", 0.8333, 0.5, 0.367], ["C", 0.0, 0.8333, 0.367], ["C", 0.0, 0.3333, 0.367], ["H", 0.1667, 0.6667, 0.3435], ["H", 0.3333, 0.0, 0.3435], ["H", 0.1667, 0.1667, 0.3435], ["H", 0.3333, 0.5, 0.3435], ["H", 0.5, 0.8333, 0.3435], ["H", 0.5, 0.3333, 0.3435], ["H", 0.6667, 0.6667, 0.3435], ["H", 0.8333, 0.0, 0.3435], ["H", 0.6667, 0.1667, 0.3435], ["H", 0.8333, 0.5, 0.3435], ["H", 0.0, 0.8333, 0.3435], ["H", 0.0, 0.3333, 0.3435], ["Si", 1.0, 0.4956, 0.9977], ["Si", 0.1615, 0.8329, 0.9986], ["Si", 0.9939, 0.999, 0.001], ["Si", 0.1633, 0.3283, 0.9994], ["Si", 0.3299, 0.6647, 0.9991], ["Si", 0.3319, 0.1678, 0.0006], ["Si", 0.5001, 0.5012, 0.0003], ["Si", 0.6629, 0.8357, 0.9993], ["Si", 0.4933, 0.995, 0.9986], ["Si", 0.6644, 0.333, 0.999], ["Si", 0.8297, 0.6645, 0.0003], ["Si", 0.8301, 0.1655, 0.9998], ["C", 0.1633, 0.6659, 0.0127], ["C", 0.3292, 0.9988, 0.0132], ["C", 0.1631, 0.164, 0.0142], ["C", 0.3303, 0.4973, 0.0131], ["C", 0.496, 0.8309, 0.0139], ["C", 0.4995, 0.334, 0.0142], ["C", 0.6655, 0.669, 0.0138], ["C", 0.829, 0.9993, 0.0144], ["C", 0.6619, 0.165, 0.0128], ["C", 0.8332, 0.4984, 0.0129], ["C", 0.9959, 0.8321, 0.0138], ["C", 0.9988, 0.3314, 0.0136], ["Si", 0.166, 0.6666, 0.0544], ["Si", 0.3327, 0.9995, 0.0548], ["Si", 0.166, 0.1663, 0.0554], ["Si", 0.3327, 0.4996, 0.0548], ["Si", 0.4993, 0.8329, 0.055], ["Si", 0.5003, 0.3334, 0.0553], ["Si", 0.6665, 0.6674, 0.0551], ["Si", 0.8323, 0.9998, 0.0554], ["Si", 0.6656, 0.1663, 0.0546], ["Si", 0.8337, 0.4995, 0.0547], ["Si", 0.9994, 0.833, 0.0552], ["Si", 1.0, 0.3333, 0.0549], ["C", 0.1667, 0.5, 0.069], ["C", 0.3333, 0.8333, 0.069], ["C", 0.1667, 1.0, 0.069], ["C", 0.3333, 0.3333, 0.069], ["C", 0.5, 0.6667, 0.069], ["C", 0.5, 0.1667, 0.069], ["C", 0.6667, 0.5, 0.069], ["C", 0.8333, 0.8333, 0.069], ["C", 0.6667, 1.0, 0.069], ["C", 0.8333, 0.3333, 0.069], ["C", 0.0, 0.6667, 0.069], ["C", 0.0, 0.1667, 0.069], ["Si", 0.1667, 0.5, 0.1107], ["Si", 0.3333, 0.8333, 0.1107], ["Si", 0.1667, 1.0, 0.1107], ["Si", 0.3333, 0.3333, 0.1107], ["Si", 0.5, 0.6667, 0.1107], ["Si", 0.5, 0.1667, 0.1107], ["Si", 0.6667, 0.5, 0.1107], ["Si", 0.8333, 0.8333, 0.1107], ["Si", 0.6667, 1.0, 0.1107], ["Si", 0.8333, 0.3333, 0.1107], ["Si", 0.0, 0.6667, 0.1107], ["Si", 0.0, 0.1667, 0.1107], ["C", 0.1667, 0.6667, 0.1245], ["C", 0.3333, 0.0, 0.1245], ["C", 0.1667, 0.1667, 0.1245], ["C", 0.3333, 0.5, 0.1245], ["C", 0.5, 0.8333, 0.1245], ["C", 0.5, 0.3333, 0.1245], ["C", 0.6667, 0.6667, 0.1245], ["C", 0.8333, 0.0, 0.1245], ["C", 0.6667, 0.1667, 0.1245], ["C", 0.8333, 0.5, 0.1245], ["C", 0.0, 0.8333, 0.1245], ["C", 0.0, 0.3333, 0.1245], ["Si", 0.1667, 0.6667, 0.166], ["Si", 0.3333, 0.0, 0.166], ["Si", 0.1667, 0.1667, 0.166], ["Si", 0.3333, 0.5, 0.166], ["Si", 0.5, 0.8333, 0.166], ["Si", 0.5, 0.3333, 0.166], ["Si", 0.6667, 0.6667, 0.166], ["Si", 0.8333, 0.0, 0.166], ["Si", 0.6667, 0.1667, 0.166], ["Si", 0.8333, 0.5, 0.166], ["Si", 0.0, 0.8333, 0.166], ["Si", 0.0, 0.3333, 0.166], ["C", 1.0, 0.5, 0.1797], ["C", 0.1667, 0.8333, 0.1797], ["C", 0.0, 0.0, 0.1797], ["C", 0.1667, 0.3333, 0.1797], ["C", 0.3333, 0.6667, 0.1797], ["C", 0.3333, 0.1667, 0.1797], ["C", 0.5, 0.5, 0.1797], ["C", 0.6667, 0.8333, 0.1797], ["C", 0.5, 1.0, 0.1797], ["C", 0.6667, 0.3333, 0.1797], ["C", 0.8333, 0.6667, 0.1797], ["C", 0.8333, 0.1667, 0.1797], ["Si", 1.0, 0.5, 0.2213], ["Si", 0.1667, 0.8333, 0.2213], ["Si", 0.0, 0.0, 0.2213], ["Si", 0.1667, 0.3333, 0.2213], ["Si", 0.3333, 0.6667, 0.2213], ["Si", 0.3333, 0.1667, 0.2213], ["Si", 0.5, 0.5, 0.2213], ["Si", 0.6667, 0.8333, 0.2213], ["Si", 0.5, 1.0, 0.2213], ["Si", 0.6667, 0.3333, 0.2213], ["Si", 0.8333, 0.6667, 0.2213], ["Si", 0.8333, 0.1667, 0.2213], ["C", 0.1667, 0.6667, 0.2352], ["C", 0.3333, 0.0, 0.2352], ["C", 0.1667, 0.1667, 0.2352], ["C", 0.3333, 0.5, 0.2352], ["C", 0.5, 0.8333, 0.2352], ["C", 0.5, 0.3333, 0.2352], ["C", 0.6667, 0.6667, 0.2352], ["C", 0.8333, 0.0, 0.2352], ["C", 0.6667, 0.1667, 0.2352], ["C", 0.8333, 0.5, 0.2352], ["C", 0.0, 0.8333, 0.2352], ["C", 0.0, 0.3333, 0.2352], ["H", 0.1667, 0.6667, 0.2587], ["H", 0.3333, 0.0, 0.2587], ["H", 0.1667, 0.1667, 0.2587], ["H", 0.3333, 0.5, 0.2587], ["H", 0.5, 0.8333, 0.2587], ["H", 0.5, 0.3333, 0.2587], ["H", 0.6667, 0.6667, 0.2587], ["H", 0.8333, 0.0, 0.2587], ["H", 0.6667, 0.1667, 0.2587], ["H", 0.8333, 0.5, 0.2587], ["H", 0.0, 0.8333, 0.2587], ["H", 0.0, 0.3333, 0.2587], ["O", 0.0022, 0.3075, 0.6904], ["O", 0.7953, 0.5451, 0.8016], ["Ti", 0.8252, 0.1562, 0.6785], ["O", 0.5087, 0.3455, 0.8195], ["Ti", 0.2769, 0.2526, 0.9338], ["O", 0.6512, 0.2646, 0.7776], ["O", 0.5469, 0.5757, 0.7926], ["Sn", 0.3843, 0.1314, 0.8317], ["O", 0.6475, 0.3162, 0.6383], ["O", 0.3441, 0.6077, 0.8117], ["Ti", 0.1341, 0.0043, 0.8762], ["O", 0.0053, 0.8414, 0.6825], ["O", 0.6078, 0.5972, 0.8603], ["O", 0.995, 0.5229, 0.6393], ["Ti", 0.8656, 0.9922, 0.7655], ["O", 0.0097, 0.2398, 0.8469], ["O", 0.8507, 0.9936, 0.8054], ["O", 0.8228, 0.9922, 0.6875], ["O", 0.2511, 0.1653, 0.8571], ["Sn", 0.5668, 0.0501, 0.7692], ["Sn", 0.1784, 0.0185, 0.6658], ["O", 0.7502, 0.5631, 0.9091], ["O", 0.4082, 0.0172, 0.7436], ["O", 0.467, 0.3679, 0.9158], ["Ti", 0.4219, 0.629, 0.77], ["O", 0.7337, 0.0453, 0.7541], ["Sn", 0.8199, 0.7053, 0.8758], ["O", 0.1708, 0.0788, 0.9152], ["O", 0.2676, 0.3477, 0.8129], ["Ti", 0.0065, 0.6569, 0.6688], ["O", 0.1448, 0.8342, 0.9629], ["O", 0.3433, 0.6817, 0.6379], ["O", 0.5128, 0.1242, 0.8636], ["O", 0.3554, 0.02, 0.6824], ["Ti", 0.9854, 0.6042, 0.8113], ["O", 0.4503, 0.8386, 0.8482], ["Sn", 0.1555, 0.7144, 0.8816], ["O", 0.9397, 0.9227, 0.8601], ["O", 0.1702, 0.3394, 0.6383], ["Ti", 0.341, 0.7806, 0.8168], ["O", 0.4931, 0.5103, 0.637], ["O", 0.167, 0.6312, 0.8424], ["O", 0.3282, 0.66, 0.9634], ["Ti", 0.5419, 0.9825, 0.8757], ["O", 0.9778, 0.9922, 0.9647], ["Sn", 0.0616, 0.3877, 0.9308], ["O", 0.3346, 0.1667, 0.638], ["Ti", 0.8809, 0.0536, 0.8433], ["O", 0.2359, 0.4639, 0.7602], ["Ti", 0.4312, 0.5107, 0.8949], ["O", 0.1725, 0.171, 0.6893], ["Sn", 0.9955, 0.404, 0.7577], ["O", 0.4324, 0.3449, 0.7534], ["O", 0.25, 0.3961, 0.9136], ["O", 0.1018, 0.8695, 0.7367], ["Ti", 0.5361, 0.2038, 0.6705], ["O", 0.4296, 0.0035, 0.8053], ["O", 0.6592, 0.852, 0.9633], ["Sn", 0.2412, 0.2724, 0.7723], ["O", 0.5195, 0.5104, 0.9648], ["O", 0.8336, 0.1654, 0.9645], ["Ti", 0.6312, 0.4205, 0.7821], ["O", 0.6654, 0.8207, 0.6379], ["O", 0.669, 0.1727, 0.6888], ["O", 0.2484, 0.099, 0.793], ["O", 0.0781, 0.5214, 0.8992], ["O", 0.045, 0.1488, 0.7576], ["Sn", 0.533, 0.4869, 0.718], ["Sn", 0.4856, 0.6521, 0.6651], ["O", 0.0331, 0.7928, 0.9003], ["O", 0.9946, 0.5996, 0.7651], ["O", 0.0089, 0.4411, 0.8057], ["O", 0.0012, 0.997, 0.6379], ["O", 0.331, 0.1845, 0.9652], ["O", 0.4948, 0.6739, 0.9123], ["O", 0.4455, 0.8134, 0.7778], ["Sn", 0.9855, 0.8351, 0.9404], ["O", 0.6298, 0.98, 0.9137], ["Sn", 0.815, 0.0191, 0.9342], ["O", 0.172, 0.8455, 0.6378], ["Sn", 0.8259, 0.832, 0.6663], ["O", 0.7018, 0.5203, 0.7446], ["O", 0.3547, 0.4805, 0.6916], ["Sn", 0.9095, 0.6889, 0.7383], ["O", 0.6672, 0.3502, 0.963], ["O", 0.0044, 0.4838, 0.9622], ["O", 0.7172, 0.0268, 0.8584], ["O", 0.8975, 0.5808, 0.7006], ["Sn", 0.2365, 0.9349, 0.7687], ["Sn", 0.4634, 0.819, 0.937], ["O", 0.832, 0.165, 0.6382], ["O", 0.4901, 0.9959, 0.6378], ["Ti", 0.1751, 0.3299, 0.6785], ["Ti", 0.3556, 0.8516, 0.6681], ["O", 0.4769, 0.978, 0.9636], ["O", 0.5123, 0.6446, 0.7372], ["O", 0.8372, 0.8239, 0.7513], ["O", 0.2204, 0.9124, 0.8586], ["O", 0.6569, 0.6618, 0.687], ["O", 0.9571, 0.1929, 0.9124], ["O", 0.5227, 0.3324, 0.692], ["O", 0.4779, 0.8135, 0.6859], ["O", 0.8244, 0.6613, 0.9639], ["Ti", 0.4711, 0.4993, 0.8281], ["Ti", 0.6416, 0.4776, 0.9406], ["O", 0.3353, 0.4866, 0.8598], ["O", 0.8472, 0.682, 0.6386], ["O", 0.8403, 0.8583, 0.9151], ["O", 0.1608, 0.3138, 0.9633], ["O", 0.9404, 0.648, 0.8507], ["Sn", 0.1577, 0.4345, 0.834], ["O", 0.1822, 0.7118, 0.6836], ["O", 0.1664, 0.7856, 0.8013], ["O", 0.3526, 0.8372, 0.9019]]}, "structure_after_r2scan": {"lattice_angstrom": [[9.228, 5.328, 0.0], [-9.228, 5.328, 0.0], [0.0, 0.0, 45.51]], "sites_fractional": [["Si", 0.9989, 0.5029, 0.6032], ["Si", 0.1681, 0.8365, 0.6014], ["Si", 0.0015, 0.0009, 0.6017], ["Si", 0.1675, 0.3357, 0.6033], ["Si", 0.3337, 0.6686, 0.6019], ["Si", 0.3354, 0.1684, 0.6022], ["Si", 0.4996, 0.5017, 0.6022], ["Si", 0.667, 0.8323, 0.6017], ["Si", 0.4998, 0.0008, 0.6029], ["Si", 0.6641, 0.3314, 0.6031], ["Si", 0.835, 0.6687, 0.6024], ["Si", 0.834, 0.1684, 0.6032], ["C", 0.1667, 0.6682, 0.5886], ["C", 0.3343, 0.0015, 0.588], ["C", 0.1674, 0.1685, 0.589], ["C", 0.3321, 0.5011, 0.5884], ["C", 0.5012, 0.8345, 0.5886], ["C", 0.4997, 0.3347, 0.5886], ["C", 0.668, 0.6671, 0.5881], ["C", 0.8337, 0.0008, 0.5891], ["C", 0.667, 0.1663, 0.5888], ["C", 0.8312, 0.4996, 0.5891], ["C", 0.0008, 0.8346, 0.5878], ["C", 0.0003, 0.3355, 0.5895], ["Si", 0.1668, 0.6669, 0.5471], ["Si", 0.3338, 0.0005, 0.5469], ["Si", 0.1671, 0.1673, 0.5472], ["Si", 0.3329, 0.5001, 0.5471], ["Si", 0.5005, 0.8339, 0.5471], ["Si", 0.5002, 0.3337, 0.5472], ["Si", 0.6672, 0.6667, 0.547], ["Si", 0.8334, 0.0002, 0.5472], ["Si", 0.6669, 0.1666, 0.5474], ["Si", 0.8328, 0.4999, 0.5474], ["Si", 0.0003, 0.8336, 0.5468], ["Si", 0.0002, 0.3341, 0.5476], ["C", 0.1667, 0.5, 0.5331], ["C", 0.3333, 0.8333, 0.5331], ["C", 0.1667, 1.0, 0.5331], ["C", 0.3333, 0.3333, 0.5331], ["C", 0.5, 0.6667, 0.5331], ["C", 0.5, 0.1667, 0.5331], ["C", 0.6667, 0.5, 0.5331], ["C", 0.8333, 0.8333, 0.5331], ["C", 0.6667, 1.0, 0.5331], ["C", 0.8333, 0.3333, 0.5331], ["C", 0.0, 0.6667, 0.5331], ["C", 0.0, 0.1667, 0.5331], ["Si", 0.1667, 0.5, 0.4915], ["Si", 0.3333, 0.8333, 0.4915], ["Si", 0.1667, 1.0, 0.4915], ["Si", 0.3333, 0.3333, 0.4915], ["Si", 0.5, 0.6667, 0.4915], ["Si", 0.5, 0.1667, 0.4915], ["Si", 0.6667, 0.5, 0.4915], ["Si", 0.8333, 0.8333, 0.4915], ["Si", 0.6667, 1.0, 0.4915], ["Si", 0.8333, 0.3333, 0.4915], ["Si", 0.0, 0.6667, 0.4915], ["Si", 0.0, 0.1667, 0.4915], ["C", 0.1667, 0.6667, 0.4777], ["C", 0.3333, 0.0, 0.4777], ["C", 0.1667, 0.1667, 0.4777], ["C", 0.3333, 0.5, 0.4777], ["C", 0.5, 0.8333, 0.4777], ["C", 0.5, 0.3333, 0.4777], ["C", 0.6667, 0.6667, 0.4777], ["C", 0.8333, 0.0, 0.4777], ["C", 0.6667, 0.1667, 0.4777], ["C", 0.8333, 0.5, 0.4777], ["C", 0.0, 0.8333, 0.4777], ["C", 0.0, 0.3333, 0.4777], ["Si", 0.1667, 0.6667, 0.4362], ["Si", 0.3333, 0.0, 0.4362], ["Si", 0.1667, 0.1667, 0.4362], ["Si", 0.3333, 0.5, 0.4362], ["Si", 0.5, 0.8333, 0.4362], ["Si", 0.5, 0.3333, 0.4362], ["Si", 0.6667, 0.6667, 0.4362], ["Si", 0.8333, 0.0, 0.4362], ["Si", 0.6667, 0.1667, 0.4362], ["Si", 0.8333, 0.5, 0.4362], ["Si", 0.0, 0.8333, 0.4362], ["Si", 0.0, 0.3333, 0.4362], ["C", 1.0, 0.5, 0.4225], ["C", 0.1667, 0.8333, 0.4225], ["C", 0.0, 0.0, 0.4225], ["C", 0.1667, 0.3333, 0.4225], ["C", 0.3333, 0.6667, 0.4225], ["C", 0.3333, 0.1667, 0.4225], ["C", 0.5, 0.5, 0.4225], ["C", 0.6667, 0.8333, 0.4225], ["C", 0.5, 1.0, 0.4225], ["C", 0.6667, 0.3333, 0.4225], ["C", 0.8333, 0.6667, 0.4225], ["C", 0.8333, 0.1667, 0.4225], ["Si", 1.0, 0.5, 0.3809], ["Si", 0.1667, 0.8333, 0.3809], ["Si", 0.0, 0.0, 0.3809], ["Si", 0.1667, 0.3333, 0.3809], ["Si", 0.3333, 0.6667, 0.3809], ["Si", 0.3333, 0.1667, 0.3809], ["Si", 0.5, 0.5, 0.3809], ["Si", 0.6667, 0.8333, 0.3809], ["Si", 0.5, 1.0, 0.3809], ["Si", 0.6667, 0.3333, 0.3809], ["Si", 0.8333, 0.6667, 0.3809], ["Si", 0.8333, 0.1667, 0.3809], ["C", 0.1667, 0.6667, 0.367], ["C", 0.3333, 0.0, 0.367], ["C", 0.1667, 0.1667, 0.367], ["C", 0.3333, 0.5, 0.367], ["C", 0.5, 0.8333, 0.367], ["C", 0.5, 0.3333, 0.367], ["C", 0.6667, 0.6667, 0.367], ["C", 0.8333, 0.0, 0.367], ["C", 0.6667, 0.1667, 0.367], ["C", 0.8333, 0.5, 0.367], ["C", 0.0, 0.8333, 0.367], ["C", 0.0, 0.3333, 0.367], ["H", 0.1667, 0.6667, 0.3435], ["H", 0.3333, 0.0, 0.3435], ["H", 0.1667, 0.1667, 0.3435], ["H", 0.3333, 0.5, 0.3435], ["H", 0.5, 0.8333, 0.3435], ["H", 0.5, 0.3333, 0.3435], ["H", 0.6667, 0.6667, 0.3435], ["H", 0.8333, 0.0, 0.3435], ["H", 0.6667, 0.1667, 0.3435], ["H", 0.8333, 0.5, 0.3435], ["H", 0.0, 0.8333, 0.3435], ["H", 0.0, 0.3333, 0.3435], ["Si", 0.0022, 0.4955, 0.9984], ["Si", 0.1643, 0.832, 0.9991], ["Si", 0.9966, 0.9981, 0.0009], ["Si", 0.1666, 0.3288, 0.9999], ["Si", 0.3328, 0.6649, 0.9992], ["Si", 0.3339, 0.1673, 0.0008], ["Si", 0.5022, 0.5005, 0.0006], ["Si", 0.6663, 0.8356, 0.9999], ["Si", 0.4969, 0.9957, 0.9988], ["Si", 0.6665, 0.3327, 0.9998], ["Si", 0.8315, 0.6639, 0.0011], ["Si", 0.8332, 0.1658, 0.0], ["C", 0.1661, 0.6657, 0.0127], ["C", 0.3318, 0.9986, 0.013], ["C", 0.165, 0.1633, 0.014], ["C", 0.3327, 0.4976, 0.0131], ["C", 0.4988, 0.831, 0.0138], ["C", 0.5009, 0.3331, 0.0143], ["C", 0.6671, 0.6685, 0.0139], ["C", 0.8322, 0.9994, 0.0142], ["C", 0.6647, 0.1649, 0.0127], ["C", 0.8351, 0.4982, 0.0132], ["C", 0.9983, 0.8318, 0.0137], ["C", 0.0012, 0.3312, 0.0137], ["Si", 0.1666, 0.6666, 0.0546], ["Si", 0.3332, 0.9996, 0.0548], ["Si", 0.1661, 0.1661, 0.0554], ["Si", 0.3332, 0.4997, 0.0549], ["Si", 0.4997, 0.8329, 0.055], ["Si", 0.5004, 0.3332, 0.0554], ["Si", 0.6666, 0.6674, 0.0553], ["Si", 0.833, 0.9998, 0.0554], ["Si", 0.666, 0.1664, 0.0547], ["Si", 0.8341, 0.4995, 0.055], ["Si", 0.9998, 0.8331, 0.0553], ["Si", 0.0005, 0.3332, 0.0551], ["C", 0.1667, 0.5, 0.069], ["C", 0.3333, 0.8333, 0.069], ["C", 0.1667, 1.0, 0.069], ["C", 0.3333, 0.3333, 0.069], ["C", 0.5, 0.6667, 0.069], ["C", 0.5, 0.1667, 0.069], ["C", 0.6667, 0.5, 0.069], ["C", 0.8333, 0.8333, 0.069], ["C", 0.6667, 1.0, 0.069], ["C", 0.8333, 0.3333, 0.069], ["C", 0.0, 0.6667, 0.069], ["C", 0.0, 0.1667, 0.069], ["Si", 0.1667, 0.5, 0.1107], ["Si", 0.3333, 0.8333, 0.1107], ["Si", 0.1667, 1.0, 0.1107], ["Si", 0.3333, 0.3333, 0.1107], ["Si", 0.5, 0.6667, 0.1107], ["Si", 0.5, 0.1667, 0.1107], ["Si", 0.6667, 0.5, 0.1107], ["Si", 0.8333, 0.8333, 0.1107], ["Si", 0.6667, 1.0, 0.1107], ["Si", 0.8333, 0.3333, 0.1107], ["Si", 0.0, 0.6667, 0.1107], ["Si", 0.0, 0.1667, 0.1107], ["C", 0.1667, 0.6667, 0.1245], ["C", 0.3333, 0.0, 0.1245], ["C", 0.1667, 0.1667, 0.1245], ["C", 0.3333, 0.5, 0.1245], ["C", 0.5, 0.8333, 0.1245], ["C", 0.5, 0.3333, 0.1245], ["C", 0.6667, 0.6667, 0.1245], ["C", 0.8333, 0.0, 0.1245], ["C", 0.6667, 0.1667, 0.1245], ["C", 0.8333, 0.5, 0.1245], ["C", 0.0, 0.8333, 0.1245], ["C", 0.0, 0.3333, 0.1245], ["Si", 0.1667, 0.6667, 0.166], ["Si", 0.3333, 0.0, 0.166], ["Si", 0.1667, 0.1667, 0.166], ["Si", 0.3333, 0.5, 0.166], ["Si", 0.5, 0.8333, 0.166], ["Si", 0.5, 0.3333, 0.166], ["Si", 0.6667, 0.6667, 0.166], ["Si", 0.8333, 0.0, 0.166], ["Si", 0.6667, 0.1667, 0.166], ["Si", 0.8333, 0.5, 0.166], ["Si", 0.0, 0.8333, 0.166], ["Si", 0.0, 0.3333, 0.166], ["C", 1.0, 0.5, 0.1797], ["C", 0.1667, 0.8333, 0.1797], ["C", 0.0, 0.0, 0.1797], ["C", 0.1667, 0.3333, 0.1797], ["C", 0.3333, 0.6667, 0.1797], ["C", 0.3333, 0.1667, 0.1797], ["C", 0.5, 0.5, 0.1797], ["C", 0.6667, 0.8333, 0.1797], ["C", 0.5, 1.0, 0.1797], ["C", 0.6667, 0.3333, 0.1797], ["C", 0.8333, 0.6667, 0.1797], ["C", 0.8333, 0.1667, 0.1797], ["Si", 1.0, 0.5, 0.2213], ["Si", 0.1667, 0.8333, 0.2213], ["Si", 0.0, 0.0, 0.2213], ["Si", 0.1667, 0.3333, 0.2213], ["Si", 0.3333, 0.6667, 0.2213], ["Si", 0.3333, 0.1667, 0.2213], ["Si", 0.5, 0.5, 0.2213], ["Si", 0.6667, 0.8333, 0.2213], ["Si", 0.5, 1.0, 0.2213], ["Si", 0.6667, 0.3333, 0.2213], ["Si", 0.8333, 0.6667, 0.2213], ["Si", 0.8333, 0.1667, 0.2213], ["C", 0.1667, 0.6667, 0.2352], ["C", 0.3333, 0.0, 0.2352], ["C", 0.1667, 0.1667, 0.2352], ["C", 0.3333, 0.5, 0.2352], ["C", 0.5, 0.8333, 0.2352], ["C", 0.5, 0.3333, 0.2352], ["C", 0.6667, 0.6667, 0.2352], ["C", 0.8333, 0.0, 0.2352], ["C", 0.6667, 0.1667, 0.2352], ["C", 0.8333, 0.5, 0.2352], ["C", 0.0, 0.8333, 0.2352], ["C", 0.0, 0.3333, 0.2352], ["H", 0.1667, 0.6667, 0.2587], ["H", 0.3333, 0.0, 0.2587], ["H", 0.1667, 0.1667, 0.2587], ["H", 0.3333, 0.5, 0.2587], ["H", 0.5, 0.8333, 0.2587], ["H", 0.5, 0.3333, 0.2587], ["H", 0.6667, 0.6667, 0.2587], ["H", 0.8333, 0.0, 0.2587], ["H", 0.6667, 0.1667, 0.2587], ["H", 0.8333, 0.5, 0.2587], ["H", 0.0, 0.8333, 0.2587], ["H", 0.0, 0.3333, 0.2587], ["O", 0.0099, 0.3094, 0.6958], ["O", 0.8252, 0.5343, 0.7953], ["Ti", 0.833, 0.1602, 0.6789], ["O", 0.5329, 0.3324, 0.8179], ["Ti", 0.2875, 0.2556, 0.9337], ["O", 0.659, 0.2452, 0.7746], ["O", 0.5649, 0.5825, 0.7972], ["Sn", 0.4018, 0.1208, 0.8315], ["O", 0.6491, 0.314, 0.6384], ["O", 0.3188, 0.5993, 0.8064], ["Ti", 0.1499, 0.0023, 0.8761], ["O", 0.008, 0.8436, 0.6837], ["O", 0.6212, 0.5859, 0.862], ["O", 0.9962, 0.5185, 0.6387], ["Ti", 0.8815, 0.9868, 0.7619], ["O", 0.0243, 0.2296, 0.844], ["O", 0.8688, 0.9793, 0.8021], ["O", 0.8293, 0.9956, 0.6878], ["O", 0.2744, 0.1618, 0.8563], ["Sn", 0.5772, 0.0309, 0.7671], ["Sn", 0.1801, 0.0185, 0.6653], ["O", 0.769, 0.5634, 0.9104], ["O", 0.4099, 0.9834, 0.7431], ["O", 0.4765, 0.3718, 0.9154], ["Ti", 0.4493, 0.631, 0.7724], ["O", 0.7533, 0.0459, 0.7519], ["Sn", 0.8307, 0.7072, 0.8781], ["O", 0.1843, 0.0845, 0.9135], ["O", 0.2922, 0.3495, 0.8114], ["Ti", 0.0068, 0.6556, 0.6655], ["O", 0.1493, 0.8315, 0.9631], ["O", 0.3415, 0.6795, 0.6381], ["O", 0.5349, 0.1135, 0.8619], ["O", 0.3524, 0.014, 0.683], ["Ti", 0.9899, 0.5958, 0.8156], ["O", 0.4508, 0.8178, 0.8493], ["Sn", 0.182, 0.7177, 0.8839], ["O", 0.9574, 0.9208, 0.8593], ["O", 0.1692, 0.3376, 0.6394], ["Ti", 0.3448, 0.7748, 0.8175], ["O", 0.4948, 0.508, 0.6374], ["O", 0.1643, 0.6149, 0.8445], ["O", 0.3353, 0.6616, 0.9633], ["Ti", 0.5613, 0.9709, 0.8751], ["O", 0.9818, 0.9874, 0.964], ["Sn", 0.0705, 0.3893, 0.9328], ["O", 0.3377, 0.1638, 0.6383], ["Ti", 0.896, 0.0418, 0.8398], ["O", 0.255, 0.4554, 0.7573], ["Ti", 0.4393, 0.5115, 0.8953], ["O", 0.1771, 0.1721, 0.6895], ["Sn", 0.0456, 0.4078, 0.7569], ["O", 0.4556, 0.3465, 0.7543], ["O", 0.2612, 0.4033, 0.9136], ["O", 0.1009, 0.867, 0.7398], ["Ti", 0.5368, 0.1936, 0.6688], ["O", 0.4308, 0.9878, 0.8042], ["O", 0.6679, 0.8521, 0.9633], ["Sn", 0.2598, 0.2652, 0.7714], ["O", 0.5218, 0.507, 0.9649], ["O", 0.8407, 0.1658, 0.9645], ["Ti", 0.6455, 0.403, 0.7783], ["O", 0.6667, 0.8204, 0.6383], ["O", 0.6701, 0.164, 0.6886], ["O", 0.2601, 0.0918, 0.792], ["O", 0.0897, 0.5283, 0.9023], ["O", 0.0571, 0.1701, 0.7576], ["Sn", 0.5464, 0.4855, 0.7152], ["Sn", 0.4878, 0.6522, 0.664], ["O", 0.0502, 0.7937, 0.9001], ["O", 0.0297, 0.5793, 0.7495], ["O", 0.0227, 0.4317, 0.8024], ["O", 0.0037, 0.996, 0.6382], ["O", 0.3336, 0.1835, 0.965], ["O", 0.51, 0.6771, 0.9123], ["O", 0.4886, 0.8177, 0.782], ["Sn", 0.9884, 0.8245, 0.9408], ["O", 0.6477, 0.9798, 0.9131], ["Sn", 0.8314, 0.0223, 0.935], ["O", 0.169, 0.8411, 0.638], ["Sn", 0.8304, 0.8342, 0.6657], ["O", 0.7143, 0.5149, 0.7429], ["O", 0.3629, 0.4798, 0.692], ["Sn", 0.9211, 0.6802, 0.7333], ["O", 0.6688, 0.3495, 0.9635], ["O", 0.0069, 0.4833, 0.9628], ["O", 0.7292, 0.0037, 0.8558], ["O", 0.8824, 0.5744, 0.6953], ["Sn", 0.2445, 0.9228, 0.7693], ["Sn", 0.4811, 0.8225, 0.9386], ["O", 0.8399, 0.169, 0.639], ["O", 0.4897, 0.9972, 0.6386], ["Ti", 0.18, 0.3318, 0.6792], ["Ti", 0.351, 0.845, 0.6682], ["O", 0.4862, 0.9803, 0.9635], ["O", 0.5264, 0.6337, 0.7391], ["O", 0.8441, 0.8175, 0.7476], ["O", 0.2345, 0.904, 0.8582], ["O", 0.6598, 0.6643, 0.6869], ["O", 0.9704, 0.1977, 0.913], ["O", 0.5217, 0.319, 0.6923], ["O", 0.4734, 0.8062, 0.6865], ["O", 0.8252, 0.6596, 0.9644], ["Ti", 0.4935, 0.4802, 0.8301], ["Ti", 0.6507, 0.4804, 0.9417], ["O", 0.3527, 0.4851, 0.8575], ["O", 0.851, 0.684, 0.6385], ["O", 0.8514, 0.8555, 0.9144], ["O", 0.1684, 0.3155, 0.9634], ["O", 0.9297, 0.6383, 0.8493], ["Sn", 0.1719, 0.4272, 0.8322], ["O", 0.177, 0.7071, 0.6839], ["O", 0.161, 0.7634, 0.8], ["O", 0.3755, 0.8421, 0.9027]]}, "definitions": "The barrier for holes is the channel's valence edge less the insulator's, and that for electrons is the insulator's conduction edge less the channel's. By our own rule, the glass's valence edge passes over one filled level for every 20 anions, which in oxides usually puts it 0.2 to 0.7 eV under the highest, and with nitrogen can put it further. Its conduction edge passes over up to as many empty levels that are spread over fewer than ten atoms.", "run_times": ["r²SCAN and HSE06 on the channel's crystal (8 atoms): 8 s on 16 vCPUs (Intel Xeon).", "melt, quench and vibrations of the glass with PET-MAD, 6 runs (108 atoms): 1,410 to 3,450 s each on 4 vCPUs (AMD EPYC).", "r²SCAN relaxation of the glass in the DFT code, 6 runs (108 atoms): 297 to 1,171 s each on 16 vCPUs (Intel Xeon).", "levels of the glass in the DFT code, once with HSE06 and twice with dielectric-dependent PBE0, 6 runs (108 atoms): 498 to 1,029 s each on 16 vCPUs (Intel Xeon).", "melt and quench of the insulator on the channel with PET-MAD, 10 runs (282 atoms): 1,013 to 1,596 s each on 16 vCPUs (AMD EPYC, Intel Xeon).", "r²SCAN relaxation of the stack in the DFT code, 10 runs (378 atoms): 293 to 810 s each on 16 vCPUs (Intel Xeon)."]}